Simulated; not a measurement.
{"formula": "NbFe2", "space_group": "P6_3/mmc", "property": "relaxed structure and ground state", "method": {"name": "r²SCAN+D3", "program": "dft", "in_general": "The crystal is relaxed with density functional theory in a plane-wave PAW code, using r²SCAN+D3, with spin. That is r²SCAN, a meta-GGA functional, with the D3(BJ) correction for dispersion forces. DFT starts from a learned potential's guess (PET-MAD or PET-OMat) where that lies near the starting structure, and from the starting structure too where the guess goes far. A few collinear magnetic orders are tried wherever a moment survives, and the relaxation keeps the starting symmetry unless such an order lowers it. All this is at 0 K, for perfectly ordered crystals, without zero-point energy, spin–orbit coupling or a Hubbard U. D3 adds an attraction between pairs of atoms, whose strength goes by their elements and their numbers of neighbours. It is used with Becke–Johnson damping and without its three-body term. D4 has one, but its pair terms differ too, since they depend on charges and have other fitted numbers. In the binding between layers, chains or molecules, that difference outweighed the triples in about half of 38 crystals that we compared. For some elements the pairs' strength can change abruptly with the number of neighbours, which put steps of up to 75 meV per atom in the energies of their measured crystals as we scaled the cells. Such steps turned up with Cr, Mn, Fe, Co, Ni, Ge, Mo, Tc, Ru, Pd, In, Sn, W, Re, Tl and Pb, though seldom with some of them.", "caveats": ["In our tests, without D3, r²SCAN made most magnetic metals' net moments too large, a few by over half. A weak moment can be several times too large, and even a large one may not be real.", "r²SCAN puts the magnetic metals Cr, Fe and Co too low in energy beside many of their compounds, so one that has been made can seem unstable, most of all where that element is among its competing phases. In our tests, the formation energies of CoSb, Co₂P, Zr₂Co, HfCo₂, FeGe, FeSi and Cr₃Si lay about 0.1 to 0.2 eV per atom above measured ones, but those of Pt's alloys with Cr or Fe (CrPt₃, FePt, FePt₃ and Fe₃Pt) lay about as far below."]}, "notes": ["r²SCAN puts the magnetic metals Cr, Fe and Co too low in energy beside many of their compounds, so one that has been made can seem unstable, most of all where that element is among its competing phases. In our tests, the formation energies of CoSb, Co₂P, Zr₂Co, HfCo₂, FeGe, FeSi and Cr₃Si lay about 0.1 to 0.2 eV per atom above measured ones, but those of Pt's alloys with Cr or Fe (CrPt₃, FePt, FePt₃ and Fe₃Pt) lay about as far below.", "In our tests, without D3, r²SCAN made most magnetic metals' net moments too large, a few by over half. A weak moment can be several times too large, and even a large one may not be real.", "The dispersion term of r²SCAN+D3 can change abruptly with an atom's number of neighbours. As we scaled measured crystals' cells, this put steps of up to 43 meV per atom in the energies of some with Fe. We didn't check this crystal or its elements' references for such a step. One could make its cell and energy wrong."], "caution": "Some of these results are doubtful; see the notes after them.", "structure": {"cell": {"a": 4.864, "c": 7.914}, "sites": [["Nb", "4f", "1/3", "2/3", 0.0571], ["Fe", "2a", 0, 0, 0], ["Fe", "6h", 0.8311, 0.6622, 0.25]], "relaxed_in": "r²SCAN+D3", "starting_structure": "a calculated one from the Materials Project", "before_relaxation": {"space_group": "P6_3/mmc", "cell": {"a": 4.777, "c": 8.078}, "sites": [["Nb", "4f", "1/3", "2/3", 0.0669], ["Fe", "2a", 0, 0, 0], ["Fe", "6h", 0.8297, 0.6594, 0.25]]}}, "values": {"volume_Å3_per_atom": 13.51, "density_g_per_cm3": 8.38, "formation_energy_eV_per_atom": -0.024, "band_gap_eV": 0.0, "magnetic_order": "ferromagnetic", "net_spin_moment_μB_per_formula_unit": 4.38, "largest_atomic_spin_moment_μB": 2.57}, "notes_on_the_results": {"notes": ["Relaxed NbFe₂: space group P6_3/mmc, 12 atoms in the primitive cell, 13.51 Å³ per atom, 8.38 g/cm³", "Neighbours: Nb has 12 Fe (3 at 2.80, 3 at 2.84 and 6 at 2.87 Å) and 4 Nb (3 at 2.95 and 1 at 3.05 Å). Fe1 has 6 Fe at 2.44 Å and 6 Nb at 2.84 Å [icosahedron]. Fe2 has 6 Fe (2 at 2.40, 2 at 2.44 and 2 at 2.46 Å) and 6 Nb (2 at 2.80 and 4 at 2.87 Å) [icosahedron].", "Formation energy: −0.024 eV per atom, from bcc Nb (space group Im-3m) and ferromagnetic bcc Fe (space group Im-3m).", "Magnetism: ferromagnetic, with a net moment of 4.38 μB per formula unit (μ₀M = 1.259 T). The moments within atomic spheres, whose radii are about 0.4 of each atom's shortest bond and so grow with it, are Nb −0.27, Fe1 2.57, Fe2 2.50 μB. The opposed moments on Nb are too small to count in the order's name, and over 0.5 μB they would make it ferrimagnetic.", "This is the lowest state found from 11 collinear starts. On the structure relaxed from parallel spins, rougher runs with fewer k-points give the states these energies in meV per Fe, by the share of pairs that are opposed: parallel, 0; none of Fe2–Fe2 at 2.40 Å, half of Fe1–Fe2 at 2.44 Å and none of Fe1–Fe1 at 3.96 Å, +22; 2/3 of Fe2–Fe2 at 2.40 Å, none of Fe1–Fe2 at 2.44 Å and none of Fe1–Fe1 at 3.96 Å, +31. With each relaxed and with the full k-points, the best other state lies 12.4 meV per Fe higher. The list leaves out further states, from +33 up.", "By our own fit to the orders' energies, the couplings compete. So a non-collinear order, which this search leaves out, may be lower.", "Band gap (r²SCAN+D3): none, so it is a metal. The density of states at the Fermi level, averaged over about 0.1 eV, is 0.91 per eV per atom. Its spin polarisation is 43%, in favour of the majority spin."], "on_the_method": {"caveats": ["By our own fit to the orders' energies, the couplings compete. So a non-collinear order, which this search leaves out, may be lower."]}}, "run_times": {"this_calculation": ["r²SCAN+D3 single point, 8 runs (12 atoms): from 7 s (245 k-points, light settings) to 22 s (245 k-points, spin-polarised, light settings) on 4 vCPUs (AMD EPYC), summing to 1.9 min.", "r²SCAN+D3 single point, 7 runs (spin-polarised): from 12 s to 33 s (both of those: 24 atoms, 160 k-points, light settings) on 16 vCPUs, summing to 2.5 min.", "r²SCAN+D3 relaxation, 3 runs (spin-polarised): from 24 s to 35 s (both of those: 12 atoms, 320 k-points, 6 steps) on 16 vCPUs, summing to 90 s.", "r²SCAN+D3 single point with band energies (12 atoms, 700 k-points, bands at 138 k-points, spin-polarised): 26 s on 16 vCPUs (AMD EPYC).", "s-dftd3, D3 dispersion energies at several volumes (12 atoms): 1 s on 4 vCPUs (Intel Xeon).", "Together these used 79 vCPU-minutes."]}}